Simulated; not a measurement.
{"formula": "VSn4", "space_group": "Im-3m", "property": "magnetic ground state among collinear orders", "method": {"name": "r²SCAN", "program": "dft", "known_error": "On metals of V to Ni other than oxides and halides in our tests, it told rightly whether a magnet has a net moment or is an antiferromagnet in 82 of 96, made strong magnets' net moments 14% too large on average, and gave moments to 13 of 22 that have no magnetic order. Its competing phases and elements may have used any of our builds. Put on one zero, their energies agreed within 0.13 meV per atom in nine of ten, but about one magnetic run in fifty ended in another state."}, "notes": ["The moments are spins alone, and a site's is that within a sphere whose radius is about 0.4 of its atom's shortest bond.", "The values with spin–orbit coupling rest on a further run, with no atom moved and the spins started along c. All the others leave it out.", "r²SCAN puts grey tin, the reference for Sn, about 0.1 eV per atom too far below white tin, the metal (against the real difference in Mehl et al., arXiv:2010.07168). So a metal's formation energy can be about 0.1 eV too high for each Sn atom, as our fit to measured intermetallics also finds, with a wide scatter. That changes its energy above the hull only where elemental Sn is a competing phase.", "Plain r²SCAN's moments in the antiferromagnetic metals that we tested were about right where the measured ones are large, but 1 to 2 μB too high where those are about 2 μB or less. Plain r²SCAN also gives moments, small or large, to many metals that have no magnetic order."], "caution": "Some of these results are doubtful; see the notes after them.", "structure": {"cell": {"a": 6.346}, "sites": [["V", "2a", 0, 0, 0], ["Sn", "8c", 0.25, 0.25, 0.25]], "relaxed_in": "r²SCAN", "starting_structure": "a calculated one from the Alexandria database"}, "values": {"magnetic_order": "antiferromagnetic", "kind_of_order_is_decided_in_this_method": true, "net_moment_μB_per_formula_unit": 0.0, "site_moments_μB": {"V": [2.0, -2.0]}, "with_spin_orbit": {"sizes_of_spin_moments_μB": {"V": 2.01}}, "without_it_on_the_same_k_points": {"sizes_of_spin_moments_μB": {"V": 2.01}}, "list_of_orders": [{"order": "the ground state's order (spins opposed in all of the V–V pairs at 5.49 Å and none at 6.33 Å)", "energy_meV_per_magnetic_atom": -196}, {"order": "spins opposed in half of the V–V pairs at 5.49 Å and 2/3 at 6.33 Å", "energy_meV_per_magnetic_atom": -21}, {"order": "parallel spins (1.6 μB on V)", "energy_meV_per_magnetic_atom": 0}, {"order": "spins opposed in half of the V–V pairs at 5.49 Å and all at 6.33 Å", "energy_meV_per_magnetic_atom": 20}]}, "ground_state": {"method": "r²SCAN", "program": "dft", "energy_above_hull_meV_per_atom": 81}, "notes_on_the_results": {"notes": ["By their coarse meshes of k-points, the list's energies can be several meV off.", "The crystal's relaxation moved far from the starting structure.", "The crystal's relaxation began in space group I-42m with 5 atoms in the primitive cell, and ended within 0.03 Å of the higher symmetry of space group Im-3m.", "Spins are opposed in all of the V–V pairs at 5.50 Å and in none at 6.35 Å. The spins form alternating (001) layers, 3.2 Å apart.", "This is the lowest state found from five collinear starts. The list's distances and energies, per V, are from rougher runs with fewer k-points, on the structure relaxed from parallel spins. With the two compared states relaxed and with the full k-points, this state lies 186 meV per V below parallel spins. The list leaves out the state without moments, which lies at +329."]}}